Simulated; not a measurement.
{"formula": "AgCd2AlTe4", "space_group": "I-42m", "property": "self-trapping of a carrier as a small polaron", "of": {"carrier": "electron"}, "method": {"name": "r²SCAN+rVV10 supercell at one k-point, searched from several distortions in PBEsol, with the carrier's self-interaction avoided by taking its energy from an orbital of the distorted, neutral cell and its forces from a run with a twentieth of it", "program": "VASP 6.6.1, with our DFT code for the permittivities", "known_error": "In 34 cases in oxides and halides, of which only three were free holes, it agreed with measurement on whether a carrier traps itself."}, "notes": ["A starting distortion around a single atom was calculated for Cd and Al, and for no other element.", "The values leave out spin–orbit coupling.", "The remaining notes are on the crystal's structure and ground state.", "r²SCAN+rVV10 puts Cu's and Ag's filled d levels too high, so such a compound's gap is typically 0.6 to 1.1 eV too narrow, and can close.", "With spin–orbit coupling a gap in r²SCAN+rVV10 is usually too narrow, so it needn't be nearer the real one than the gap without."], "structure": {"cell": {"a": 6.43, "c": 12.526}, "sites": [["Ag", "2a", 0, 0, 0], ["Cd", "4d", 0, 0.5, 0.25], ["Al", "2b", 0, 0, 0.5], ["Te", "8i", 0.2391, 0.2391, 0.3825]], "relaxed_in": "r²SCAN+rVV10", "starting_structure": "a calculated one, made by putting other elements into a structure from the Materials Project or the Crystallography Open Database and relaxing it with the learned potential PET-OMat"}, "values": {"trapping_energy_eV": 0.0}, "ground_state": {"method": "r²SCAN+rVV10", "program": "our DFT code", "energy_above_hull_meV_per_atom": 1, "magnetic_order": "none"}, "notes_on_the_results": {"notes": ["The supercell has 48 atoms, and its images lie 11.9 Å apart. In that cell, at one mean-value k-point, away from Γ, VASP relaxed two starting distortions with PBEsol, in which none bound the electron, and then the likeliest of them with r²SCAN+rVV10. In r²SCAN+rVV10, at that k-point, the undistorted cell's lowest empty orbital is 54% on Te, 29% on Cd, 10% on Al and 7% on Ag, counting only what lies within spheres about the atoms, which would miss much of it if it is s-like.", "No self-trapped electron was found. From the likeliest starting structure it spread too far to count as localised in both functionals, even when the forces that it exerts on the atoms were artificially increased. So the trapping energy is given as 0. A large polaron, wider than the cell, isn't ruled out."]}, "run_times": {"this_property": ["Our DFT code, r²SCAN single point, 2 runs (8 atoms): 5 s (32 k-points) and 8 s (147 k-points) on 4 vCPUs.", "Our DFT code, r²SCAN single point with band energies, 2 runs (8 atoms, 32 k-points): 6 s (bands at 3 k-points) and 9 s (bands at 39 k-points) on 4 vCPUs.", "Our DFT code, r²SCAN DFPT Γ-point phonons, permittivity and Born charges with their ground state (8 atoms, 5×5×5 k-mesh, further k-points of its own for the field's response): 63 s on 16 vCPUs (AMD EPYC).", "pydefect, finite-size charge corrections: 2 s on 4 vCPUs (AMD EPYC)."]}}